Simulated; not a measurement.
{"formula": "Cs2PbAs2S6", "space_group": "P-3m1", "property": "relaxed structure and formation energy", "method": {"name": "r²SCAN+rVV10", "program": "our DFT code"}, "notes": ["The values with spin–orbit coupling rest on a further run, with no atom moved. All the others leave it out. In our tests on six compounds, our DFT code and VASP differed by 0.01 eV per atom on average in the coupling's effect on the formation energy.", "The hull is built from a list of measured and predicted phases of these elements, in the same method. Most of those were relaxed by a learned potential and then loosely by DFT, which in a few left the potential's cell as it was.", "Without spin–orbit coupling, which lowers free atoms of Tl, Pb, Bi and Po, the cohesive energy is too high.", "The formation energy is relative to bcc Cs, fcc Pb, grey As and orthorhombic S₈.", "Our list of phases has no other structure of this formula, so none was compared."], "caution": "Some of these results are doubtful; see the notes after them.", "structure": {"cell": {"a": 6.909, "c": 7.832}, "sites": [["Cs", "2d", "1/3", "2/3", 0.3827], ["Pb", "1a", 0, 0, 0], ["As", "2d", "1/3", "2/3", 0.9155], ["S", "6i", 0.1706, 0.8294, 0.7747]], "relaxed_in": "r²SCAN+rVV10", "before_relaxation": {"source": "a guess, made by putting other elements into a structure that a learned potential had relaxed, and scaling its cell", "space_group": "P-3", "cell": {"a": 6.998, "c": 8.184}, "sites": [["Cs", "2d", "1/3", "2/3", 0.3896], ["Pb", "1a", 0, 0, 0], ["As", "2d", "1/3", "2/3", 0.9327], ["S", "6g", 0.141, 0.3367, 0.7921]]}}, "values": {"formation_energy_eV_per_atom": -0.673, "energy_above_hull_meV_per_atom": 68, "cohesive_energy_eV_per_atom": 3.33, "band_gap_eV": 0.0, "states_at_fermi_level_per_eV_per_atom": 0.03, "unenhanced_sommerfeld_coefficient_mJ_per_K2_per_mol_of_atoms": 0.07, "density_g_per_cm3": 4.18, "volume_Å3_per_atom": 29.43, "magnetic_order": "none", "formation_energy_with_spin_orbit_eV_per_atom": -0.656, "band_gap_with_spin_orbit_eV": 0.0, "states_at_fermi_level_with_spin_orbit_per_eV_per_atom": 0.03, "dimensions_of_bonding": 3, "is_polar": false, "nearest_neighbours_Å": {"As–S": 2.24, "Pb–S": 2.7, "Cs–S": 3.64}, "neighbours": {"Cs": "9 S (3 at 3.64 and 6 at 3.67 Å) and 1 As at 3.66 Å [1 more As at 4.17 Å]", "Pb": "6 S at 2.70 Å [PbS₆ octahedron, angles 82 to 98°]", "As": "3 S at 2.24 Å and 1 Cs at 3.66 Å", "S": "1 As at 2.24 Å, 1 Pb at 2.70 Å (As–S–Pb 110°) and 3 Cs (1 at 3.64 and 2 at 3.67 Å)"}, "lowest_mixture_of_other_formulas": [{"formula": "CsPbAsS4", "space_group": "P2_1", "share_of_atoms": 0.636, "formation_energy_eV_per_atom": -0.695, "structure_is_by_analogy": true}, {"formula": "CsAsS2", "space_group": "P2_1/c", "share_of_atoms": 0.364, "formation_energy_eV_per_atom": -0.822, "structure_is_by_analogy": true}], "energy_above_that_mixture_meV_per_atom": 68}, "notes_on_the_results": {"notes": ["DFT reaches this structure both by itself and after a learned potential has taken the relaxation's first steps. No distortion of lower symmetry was looked for, except any that an order of spins or orbitals brings, so the crystal may be unstable against one.", "The states at the Fermi level are averaged over about 0.1 eV. Its bands overlap so little that this average may be what gives it most of them, so they and the Sommerfeld coefficient are only rough.", "The crystal's relaxation began in space group P-3 with 11 atoms in the primitive cell, and ended within 0.03 Å of the higher symmetry of space group P-3m1.", "Through its 6 S, Pb shares corners with 6 As. Through its 3 S, As shares corners with 3 Pb. That count leaves out Cs.", "No moments survive from a start with parallel spins.", "Any gap is under 0.05 eV, as the valence and conduction bands touch or nearly do.", "With spin–orbit coupling any gap is at most 0.02 eV.", "Its bands, in r²SCAN+rVV10, touch or overlap only slightly, and that functional can close a real gap."], "on_the_method": {"known_error": "On compounds with a large volume per atom in our tests, it missed measured formation enthalpies by 0.06 eV per atom and volumes by 1.7% on average. Its competing phases and elements may have used any of our builds. Put on one zero, their energies agreed within 0.13 meV per atom in nine of ten, but about one magnetic run in fifty ended in another state."}}, "run_times": {"relaxation_and_ground_state": ["The learned potential PET-MAD, first guess at the structure, which DFT may not use (11 atoms): 13 s on 4 vCPUs (Intel Xeon).", "Our DFT code, r²SCAN+rVV10 single point, 3 runs (11 atoms): from 14 s (5×5×5 k-mesh, light settings) to 17 s (36 k-points, spin-polarised) on 4 vCPUs (Intel Xeon), summing to 47 s.", "Our DFT code, r²SCAN+rVV10 single point (11 atoms, 5×5×5 k-mesh, spin-polarised, light settings): 10 s on 16 vCPUs (Intel Xeon).", "Our DFT code, r²SCAN+rVV10 relaxation, 5 runs (11 atoms): from 5 s (7×7×7 k-mesh, 2 steps) to 15 s (150 k-points, 5 steps) on 16 vCPUs, summing to 44 s.", "Our DFT code, r²SCAN+rVV10 single point with band energies, 3 runs (11 atoms, 144 k-points): from 9 s (bands at 18 k-points) to 19 s (bands at 172 k-points) on 16 vCPUs (Intel Xeon), summing to 40 s.", "Our DFT code, r²SCAN+rVV10 single point with density of states (11 atoms, 72 k-points, 576-point k-mesh for the density of states): 18 s on 16 vCPUs (Intel Xeon).", "Our DFT code, r²SCAN+rVV10+SOC single point with density of states (11 atoms, 72 k-points, 576-point k-mesh for the density of states): 1.9 min on 16 vCPUs (Intel Xeon).", "Our DFT code, r²SCAN+rVV10+SOC single point with band energies (11 atoms, 72 k-points, bands at 11 k-points): 6 s on 16 vCPUs (AMD EPYC).", "Together these used 65 vCPU-minutes."]}}